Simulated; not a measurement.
{"formula": "BiVO4", "space_group": "I4_1/amd", "property": "relaxed structure and ground state", "method": {"name": "PBE+U (U = 2.4 eV on V)", "program": "dft", "in_general": "The crystal is relaxed with density functional theory in a plane-wave PAW code, using PBE+U, with spin. That is PBE, a GGA functional, with Dudarev's U of 2.4 eV on V, 2.8 eV on Cr, 3.9 eV on Mn, 3.5 eV on Fe, 3.32 eV on Co, 6.2 eV on Ni, 4.38 eV on Mo and 6.2 eV on W. DFT starts from a learned potential's guess (PET-MAD or PET-OMat) where that lies near the starting structure, and from the starting structure too where the guess goes far. A few collinear magnetic orders are tried wherever a moment survives, and the relaxation keeps the starting symmetry unless such an order, or an order of the orbitals, lowers it. All this is at 0 K, for perfectly ordered crystals, without zero-point energy, spin–orbit coupling or long-range dispersion forces. Each U acts on the metal's d orbitals, made orthogonal to its neighbours' orbitals. The values are those that Wang et al. use (2021, Sci. Rep. 11, 15496), but we refitted V's, Cr's and Fe's to measured enthalpies, since theirs act on other orbitals and are too strong on these. With a U the d electrons can settle in several states. So where a magnetic ion's electrons have a choice of orbitals, or a magnet has little or no gap, the DFT code searches for the lowest state within the cell. Where its orbitals have less symmetry than the crystal, the atoms are free to follow.", "caveats": ["Spin–orbit coupling, which is left out, may narrow this gap. In our tests on 266 insulators with bismuth, pooled over methods from PBE and r²SCAN to hybrids and G₀W₀, it took 0.45 eV off the gap in the median, and up to 1.7.", "The reference energies of O₂, F₂, Cl₂ and each metal with a U, and most values of U, were fitted to measured formation enthalpies, which may have included this crystal's."]}, "values": {"volume_Å3_per_atom": 14.79, "density_g_per_cm3": 6.06, "formation_energy_eV_per_atom": -2.126, "band_gap_eV": 2.79, "least_direct_gap_eV": 2.79, "magnetic_order": "none"}, "structure": {"origin_choice": 2, "cell": {"a": 7.399, "c": 6.482}, "sites": [["Bi", "4a", 0, 0.75, 0.125], ["V", "4b", 0, 0.25, 0.375], ["O", "16h", 0, 0.0697, 0.2056]], "relaxed_in": "PBE+U (U = 2.4 eV on V)", "starting_structure": "a measured one from the Crystallography Open Database", "before_relaxation": {"space_group": "I4_1/amd", "origin_choice": 2, "cell": {"a": 7.303, "c": 6.584}, "sites": [["Bi", "4a", 0, 0.75, 0.125], ["V", "4b", 0, 0.25, 0.375], ["O", "16h", 0, 0.072, 0.208]]}}, "measured": ["Measured at an unlisted temperature: a = 7.303 Å and c = 6.584 Å (Neues Jahrbuch für Mineralogie, Monatshefte, page 151, 1981; COD 9011741). The relaxed volume is 1.1% larger. In the measured cell, the relaxed fractional coordinates put every atom within 0.03 Å of its measured place."], "notes_on_the_results": {"notes": ["Relaxed BiVO₄: space group I4_1/amd, 12 atoms in the primitive cell, 14.79 Å³ per atom, 6.06 g/cm³", "Neighbours: Bi has 8 O (4 at 2.42 and 4 at 2.52 Å) [distorted BiO₈ triangular dodecahedron]. V has 4 O at 1.73 Å [VO₄ tetrahedron, angles 101 to 114°]. O has 1 V at 1.73 Å and 2 Bi at 2.42 and 2.52 Å. The shortest Bi–V distance is 3.24 Å.", "Formation energy: −2.126 eV per atom, from rhombohedral Bi (space group R-3m), V's fitted energy and O₂'s fitted energy.", "Magnetism: no moments survive from a start with parallel spins.", "Occupations of the d shells' natural orbitals, out of 1 for each spin, with U = 2.4 eV on V: V, 0.36 × 2, 0.33, 0.30, 0.29 in both spins.", "Band gap (PBE+U): 2.79 eV, direct, at a point near k = (0.01, 0.01, 0.65). Spin–orbit coupling, which is left out, may narrow this gap. In our tests on 266 insulators with bismuth, pooled over methods from PBE and r²SCAN to hybrids and G₀W₀, it took 0.45 eV off the gap in the median, and up to 1.7. Here k is in the reciprocal axes of the conventional cell."]}, "run_times": {"this_calculation": ["PBE+U single point, 2 runs (12 atoms): 7 s (6×6×6 k-mesh) and 8 s (4×4×4 k-mesh, spin-polarised) on 4 vCPUs (AMD EPYC).", "PBE+U relaxation (12 atoms, 4×4×4 k-mesh, 7 steps): 11 s on 4 vCPUs (AMD EPYC).", "PBE+U single point with band energies, 3 runs (12 atoms, 6×6×6 k-mesh): from 8 s (bands at 17 k-points) to 13 s (bands at 39 k-points) on 4 vCPUs, summing to 31 s.", "Together these used 3.8 vCPU-minutes."]}}